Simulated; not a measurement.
{"formula": "RbLiTlSe2", "space_group": "C2/m", "property": "relaxed structure and formation energy", "method": {"name": "r²SCAN+rVV10", "program": "our DFT code"}, "notes": ["A learned potential took the relaxation's first steps, and DFT finished it. No distortion of lower symmetry was looked for, except any that an order of spins or orbitals brings, so the crystal may be unstable against one.", "The values with spin–orbit coupling rest on a further run, with no atom moved. All the others leave it out. In our tests on six compounds, our DFT code and VASP differed by 0.01 eV per atom on average in the coupling's effect on the formation energy.", "The hull is built from a list of measured and predicted phases of these elements, in the same method. Most of those were relaxed by a learned potential and then loosely by DFT, which in a few left the potential's cell as it was.", "Without spin–orbit coupling, which lowers free atoms of Tl, Pb, Bi and Po, the cohesive energy is too high.", "The states at the Fermi level are averaged over about 0.1 eV.", "A label such as Se1 counts that element's sites, in the structure's order.", "The formation energy is relative to bcc Rb, bcc Li, hcp Tl and trigonal Se.", "Our list of phases has no other structure of this formula, so none was compared."], "structure": {"cell": {"a": 13.413, "b": 5.18, "c": 9.191, "beta": 101.13}, "sites": [["Rb", "4i", 0.1617, 0, 0.1815], ["Li", "4i", 0.1664, 0, 0.558], ["Tl", "4i", 0.4431, 0, 0.2827], ["Se", "4i", 0.1063, 0, 0.8054], ["Se", "4i", 0.3583, 0, 0.5552]], "relaxed_in": "r²SCAN+rVV10", "before_relaxation": {"source": "a calculated one from the Alexandria database", "space_group": "C2/m", "cell": {"a": 13.738, "b": 5.218, "c": 9.406, "beta": 100.57}, "sites": [["Rb", "4i", 0.1581, 0, 0.1782], ["Li", "4i", 0.1688, 0, 0.5594], ["Tl", "4i", 0.4423, 0, 0.2888], ["Se", "4i", 0.1067, 0, 0.8032], ["Se", "4i", 0.3585, 0, 0.5582]]}}, "values": {"formation_energy_eV_per_atom": -0.948, "energy_above_hull_meV_per_atom": 81, "cohesive_energy_eV_per_atom": 2.99, "band_gap_eV": 0.0, "states_at_fermi_level_per_eV_per_atom": 0.1, "unenhanced_sommerfeld_coefficient_mJ_per_K2_per_mol_of_atoms": 0.23, "density_g_per_cm3": 4.82, "volume_Å3_per_atom": 31.33, "magnetic_order": "none", "formation_energy_with_spin_orbit_eV_per_atom": -0.938, "band_gap_with_spin_orbit_eV": 0.0, "states_at_fermi_level_with_spin_orbit_per_eV_per_atom": 0.1, "dimensions_of_bonding": 3, "is_polar": false, "nearest_neighbours_Å": {"Li–Se": 2.55, "Tl–Se": 2.76, "Rb–Se": 3.39}, "neighbours": {"Rb": "7 Se at 3.39 to 4.03 Å, 3 Li (1 at 3.45 and 2 at 3.95 Å) and 1 Tl at 3.71 Å", "Li": "4 Se (1 at 2.55, 1 at 2.58 and 2 at 2.79 Å) [LiSe₄, with angles of 92, 107, 120 and 137°]", "Tl": "4 Se (2 at 2.76, 1 at 2.79 and 1 at 2.94 Å) [TlSe₄, with angles of 92, 98, 108 and 140°]", "Se1": "1 Li at 2.55 Å, 2 Tl at 2.76 Å and 4 Rb (1 at 3.39, 1 at 3.62 and 2 at 4.03 Å)", "Se2": "3 Li (1 at 2.58 and 2 at 2.79 Å), 2 Tl at 2.79 and 2.94 Å and 2 Rb at 3.59 Å"}, "shortest_distances_of_other_pairs_Å": {"Li–Tl": 3.44, "Li–Li": 3.71, "Tl–Tl": 3.99}, "lowest_mixture_of_other_formulas": [{"formula": "Rb3TlSe3", "space_group": "P2_1/c", "share_of_atoms": 0.35, "formation_energy_eV_per_atom": -1.076, "structure_is_from": "Alexandria"}, {"formula": "Li2Se", "space_group": "Fm-3m", "share_of_atoms": 0.3, "formation_energy_eV_per_atom": -1.42, "structure_is_from": "the Materials Project"}, {"formula": "RbTlSe2", "space_group": "I4/mcm", "share_of_atoms": 0.2, "formation_energy_eV_per_atom": -0.816, "structure_is_by_analogy": true}, {"formula": "Tl2Se", "space_group": "P3", "share_of_atoms": 0.15, "formation_energy_eV_per_atom": -0.424, "structure_is_by_analogy": true}], "energy_above_that_mixture_meV_per_atom": 81}, "notes_on_the_results": {"notes": ["Through its 4 Se, Li shares edges with 2 Li and 2 Tl, and corners with 2 Li (Li–Se–Li 137°) and 4 Tl. Through its 4 Se, Tl shares edges with 2 Li and 1 Tl, and corners with 4 Li and 2 Tl (Tl–Se–Tl 140°). That count leaves out Rb.", "No moments survive from a start with parallel spins."], "on_the_method": {"known_error": "On compounds with a large volume per atom in our tests, it missed measured formation enthalpies by 0.06 eV per atom and volumes by 1.7% on average. Its competing phases and elements may have used any of our builds. Put on one zero, their energies agreed within 0.13 meV per atom in nine of ten, but about one magnetic run in fifty ended in another state."}}, "run_times": {"relaxation_and_ground_state": ["The learned potential PET-MAD, first guess at the structure, which DFT may not use (10 atoms): 12 s on 4 vCPUs (AMD EPYC).", "Our DFT code, r²SCAN+rVV10 single point, 2 runs (10 atoms): 15 s (120 k-points, light settings) and 20 s (30 k-points, spin-polarised) on 4 vCPUs (Intel Xeon).", "Our DFT code, r²SCAN+rVV10 single point, 2 runs (10 atoms): 14 s (300 k-points) and 19 s (120 k-points, spin-polarised, light settings) on 16 vCPUs (Intel Xeon).", "Our DFT code, r²SCAN+rVV10 relaxation, 2 runs (10 atoms): 26 s (128 k-points, 6 steps) and 27 s (300 k-points, 5 steps) on 16 vCPUs (Intel Xeon).", "Our DFT code, r²SCAN+rVV10 single point with band energies (10 atoms, 162 k-points, bands at 236 k-points): 8 s on 16 vCPUs (AMD EPYC).", "Our DFT code, r²SCAN+rVV10 single point with density of states (10 atoms, 72 k-points, 576-point k-mesh for the density of states): 10 s on 16 vCPUs (Intel Xeon).", "Our DFT code, r²SCAN+rVV10+SOC single point with density of states (10 atoms, 72 k-points, 576-point k-mesh for the density of states): 34 s on 16 vCPUs (Intel Xeon).", "Together these used 40 vCPU-minutes."]}}